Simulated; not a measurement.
{"formula": "RbCa(NH2)3", "space_group": "C2/c", "property": "elastic stiffness", "method": {"name": "r²SCAN, from the stresses under small strains with the atoms relaxed, at 0 K", "program": "dft", "known_error": "In our tests of r²SCAN on semiconductors and insulators without moments, the bulk modulus was typically 6% from the measured one (167 crystals), and the shear modulus 4%, mostly too high (57)."}, "notes": ["The remaining notes are on the crystal's structure and ground state.", "The gap in r²SCAN is typically 20 to 30% too narrow, by our tests."], "caution": "Some of these results are doubtful; see the notes after them.", "structure": {"cell": {"a": 7.096, "b": 11.754, "c": 6.621, "beta": 110.56}, "sites": [["Rb", "4e", 0, 0.2891, 0.25], ["Ca", "4a", 0, 0, 0], ["N", "4e", 0, 0.8399, 0.25], ["N", "8f", 0.2489, 0.0741, 0.3434], ["H", "8f", 0.1156, 0.2146, 0.8237], ["H", "8f", 0.1634, 0.367, 0.6948], ["H", "8f", 0.1519, 0.4916, 0.6017]], "relaxed_in": "r²SCAN", "starting_structure": "a measured one from the Crystallography Open Database"}, "values": {"bulk_modulus_GPa": null, "shear_modulus_GPa": null, "young_modulus_GPa": null, "poisson_ratio": null, "elastically_stable": null, "elastic_constants_GPa": null, "density_g_per_cm3": 2.23}, "ground_state": {"method": "r²SCAN", "program": "dft", "energy_above_hull_meV_per_atom": 0, "magnetic_order": "none"}, "notes_on_the_results": {"notes": ["A strain of about 1% moves atoms by up to 0.27 Å, too far for the stresses to be taken as linear in it, so there are no reliable elastic constants. The crystal is very soft along that motion, or unstable. Atoms of the site H2, counting that element's sites in the structure's order, move furthest, one of them roughly along [01−1], under the strain ε₅ = +1.5%, ε₆ = −1.5% (x along a and y in the plane of a and b).", "A linear fit to the stresses all the same gives, in GPa, C₁₁ = 14.3, C₁₂ = 10.8, C₁₃ = 16.6, C₂₂ = 32.5, C₂₃ = 17.6, C₃₃ = 54.2, C₄₄ = 1.7, C₅₅ = 10.9, C₆₆ = −1.5, C₁₅ = −1.5, C₂₅ = 2.0, C₃₅ = 0.8, C₄₆ = −2.3 (atoms relaxed under strains of about 1%, x along a and y in the plane of a and b). By those the crystal would be mechanically unstable. These numbers may be far off, and don't count as results."]}, "run_times": {"this_property": ["r²SCAN relaxation in a fixed cell for the elastic constants, 8 runs (22 atoms, 80 k-points): from 13 s (5 steps) to 38 s (10 steps) on 16 vCPUs, summing to 3.0 min."]}}